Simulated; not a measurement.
{"formula": "Co2AlO4", "space_group": "Imma", "property": "relaxed structure and formation energy", "method": {"name": "r²SCAN+U (U = 2.3 eV on Co)", "program": "dft", "known_error": "On oxides and halides with a U in our tests, it missed measured formation enthalpies by 0.03 eV per atom and volumes by 1% on average. Its competing phases and elements may have used any of our builds. Put on one zero, their energies agreed within 0.13 meV per atom in nine of ten, but about one magnetic run in fifty ended in another state."}, "notes": ["A learned potential took the relaxation's first steps, and DFT finished it. No distortion of lower symmetry was looked for, except any that an order of spins or orbitals brings, so the crystal may be unstable against one.", "The hull is built from a list of measured and predicted phases of these elements, in the same method. Most of those were relaxed by a learned potential and then loosely by DFT, which in a few left the potential's cell as it was.", "The energies of the metals with a U, and of O₂, F₂ and Cl₂, each have a shift that is fitted to measured formation enthalpies.", "A label such as Co1 counts that element's sites, in the structure's order.", "The formation energy is relative to Co's fitted energy, fcc Al and O₂'s fitted energy.", "The relaxed crystal is itself among the listed phases, one from the Materials Project.", "Its gap is called direct or indirect in the zone of the magnetic cell, which is twice as large as the crystal's primitive cell and folds its bands.", "In our tests on oxides, the gap in r²SCAN with a U missed measured ones by 0.5 eV on average, and was about as often too wide as too narrow.", "r²SCAN+U can choose the wrong magnetic order, or give one to a crystal that really has none."], "caution": "Some of these results are doubtful; see the notes after them.", "structure": {"cell": {"a": 5.706, "b": 5.75, "c": 8.087}, "sites": [["Co", "4a", 0, 0, 0], ["Co", "4e", 0, 0.25, 0.6271], ["Al", "4c", 0.25, 0.25, 0.25], ["O", "8h", 0, 0.0308, 0.2379], ["O", "8i", 0.2238, 0.25, 0.0157]], "relaxed_in": "r²SCAN+U (U = 2.3 eV on Co)", "before_relaxation": {"source": "a calculated one from the Materials Project", "space_group": "Imma", "cell": {"a": 5.849, "b": 5.916, "c": 8.122}, "sites": [["Co", "4a", 0, 0, 0], ["Co", "4e", 0, 0.25, 0.6283], ["Al", "4c", 0.25, 0.25, 0.25], ["O", "8h", 0, 0.0317, 0.2385], ["O", "8i", 0.2343, 0.25, 0.0182]]}}, "values": {"formation_energy_eV_per_atom": -2.074, "energy_above_hull_meV_per_atom": 0, "band_gap_eV": 2.28, "gap_is_direct": false, "least_direct_gap_eV": 2.31, "density_g_per_cm3": 5.23, "volume_Å3_per_atom": 9.48, "magnetic_order": "antiferromagnetic", "kind_of_order_is_decided_in_this_method": true, "net_moment_μB_per_formula_unit": 0.0, "dimensions_of_bonding": 3, "is_polar": false, "nearest_neighbours_Å": {"Al–O": 1.9, "Co–O": 1.93}, "neighbours": {"Co1": "6 O at 1.93 Å [CoO₆ octahedron, angles 82 to 98°]", "Co2": "4 O at 1.95 Å [CoO₄ tetrahedron]", "Al": "6 O (2 at 1.90 and 4 at 1.91 Å) [AlO₆ octahedron, angles 83 to 97°]", "O1": "2 Al at 1.91 Å and 2 Co at 1.93 and 1.95 Å", "O2": "1 Al at 1.90 Å and 3 Co (2 at 1.93 and 1 at 1.95 Å)"}, "shortest_distances_of_other_pairs_Å": {"Al–Al": 2.85, "Co–Al": 2.86, "Co–Co": 2.88}, "lowest_mixture_of_other_formulas": [{"formula": "Co5AlO8", "space_group": "R-3m", "share_of_atoms": 0.667, "formation_energy_eV_per_atom": -1.693, "structure_is_by_analogy": true}, {"formula": "CoAl2O4", "space_group": "Fd-3m", "share_of_atoms": 0.333, "formation_energy_eV_per_atom": -2.834, "structure_is_from": "the Materials Project"}], "energy_above_that_mixture_meV_per_atom": -1}, "notes_on_the_results": {"notes": ["Through its 6 O, Co1 shares edges with 2 Co and 4 Al, and corners with 6 Co (Co–O–Co 119 to 120°). Through its 4 O, Co2 shares corners with 6 Co (Co–O–Co 119 to 120°) and 6 Al. Through its 6 O, Al shares edges with 4 Co and 2 Al, and corners with 6 Co.", "Learned potentials relaxed some other structures of this formula and put them higher, and DFT didn't calculate them. The nearest is in space group Fd-3m, and is estimated to lie about 90 meV per atom higher.", "Occupations of the d shells' natural orbitals, out of 1 for each spin, with U = 2.3 eV on Co: Co1, majority 1.00 × 2, 0.99, 0.34, 0.32 and minority 1.00 × 2, 0.99, 0.33, 0.32; Co2, majority 1.00 × 2, 0.99 × 3 and minority 0.99 × 2, 0.10 × 3.", "The electrons with a U may settle in several states, and this is the lowest that a search found in this cell."]}, "run_times": {"relaxation_and_ground_state": ["The learned potential PET-OMat, first guess at the structure, which DFT may not use (14 atoms): 11 s on 4 vCPUs (AMD EPYC).", "r²SCAN+U single point, 29 runs: from 7 s (14 atoms, 48 k-points, light settings) to 58 s (14 atoms, 5×5×5 k-mesh, spin-polarised, light settings) on 4 vCPUs (AMD EPYC), summing to 11 min.", "r²SCAN+U single point, 6 runs (spin-polarised): from 11 s (14 atoms, 300 k-points) to 46 s (28 atoms, 192 k-points) on 16 vCPUs (AMD EPYC), summing to 2.7 min.", "r²SCAN+U search for the lowest filling of the orbitals, 3 runs (spin-polarised, light settings): from 65 s (28 atoms, 15 k-points) to 8.0 min (14 atoms, 3×3×3 k-mesh) on 4 vCPUs (AMD EPYC), summing to 15 min.", "r²SCAN+U relaxation, 2 runs (spin-polarised): 12 s (14 atoms, 4×4×4 k-mesh, 6 steps) and 27 s (28 atoms, 32 k-points, 5 steps) on 16 vCPUs (AMD EPYC).", "r²SCAN+U single point with band energies, 3 runs (28 atoms, 192 k-points, spin-polarised): from 29 s (bands at 28 k-points) to 44 s (bands at 87 k-points) on 16 vCPUs (AMD EPYC), summing to 1.8 min.", "Together these used 3.2 vCPU-hours."]}}